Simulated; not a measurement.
{"formula": "Ba3Fe2HfO8", "space_group": "P-3m1", "property": "magnetic ground state among collinear orders", "method": {"name": "r²SCAN+U (U = 2.5 eV on Fe)", "program": "dft", "known_error": "On oxides and halides with a U in our tests, it told rightly whether a magnet has a net moment or is an antiferromagnet in 158 of 184, missed measured ordered moments by 0.3 μB on average, and gave an order to 10 of 11 that really have none. Its competing phases and elements may have used any of our builds. Put on one zero, their energies agreed within 0.13 meV per atom in nine of ten, but about one magnetic run in fifty ended in another state."}, "notes": ["The moments are spins alone, and a site's is that within a sphere whose radius is about 0.4 of its atom's shortest bond.", "A label such as O1 counts that element's sites, in the structure's order.", "The values with spin–orbit coupling rest on a further run, with no atom moved and the spins started along c. All the others leave it out.", "In our tests on oxides, the gap in r²SCAN with a U missed measured ones by 0.5 eV on average, and was about as often too wide as too narrow."], "caution": "Some of these results are doubtful; see the notes after them.", "structure": {"cell": {"a": 5.867, "c": 7.476}, "sites": [["Ba", "1a", 0, 0, 0], ["Ba", "2d", "1/3", "2/3", 0.3405], ["Fe", "2d", "1/3", "2/3", 0.7778], ["Hf", "1b", 0, 0, 0.5], ["O", "2d", "1/3", "2/3", 0.0169], ["O", "6i", 0.1636, 0.8364, 0.6676]], "relaxed_in": "r²SCAN+U (U = 2.5 eV on Fe)", "starting_structure": "a calculated one from the Alexandria database"}, "values": {"magnetic_order": "antiferromagnetic", "kind_of_order_is_decided_in_this_method": true, "net_moment_μB_per_formula_unit": 0.0, "site_moments_μB": {"Fe": [3.63, -3.63], "O1": [0.25, -0.25], "O2": [0.13, -0.13]}, "with_spin_orbit": {"sizes_of_spin_moments_μB": {"Fe": 3.63, "O": {"from": 0.13, "to": 0.25}}}, "without_it_on_the_same_k_points": {"sizes_of_spin_moments_μB": {"Fe": 3.63, "O": {"from": 0.13, "to": 0.25}}}, "list_of_orders": [{"order": "the ground state's order (spins opposed in all of the Fe–Fe pairs at 4.74 Å and all at 5.36 Å)", "energy_meV_per_magnetic_atom": -15.9}, {"order": "spins opposed in none of the Fe–Fe pairs at 4.74 Å and all at 5.36 Å", "energy_meV_per_magnetic_atom": -14.0}, {"order": "spins opposed in 2/3 of the Fe–Fe pairs at 4.74 Å and 1/3 at 5.36 Å", "energy_meV_per_magnetic_atom": -13.0}, {"order": "spins opposed in 1/3 of the Fe–Fe pairs at 4.74 Å and 1/3 at 5.36 Å", "energy_meV_per_magnetic_atom": -12.9}, {"order": "parallel spins", "energy_meV_per_magnetic_atom": 0}]}, "ground_state": {"method": "r²SCAN+U", "program": "dft", "energy_above_hull_meV_per_atom": 65}, "notes_on_the_results": {"notes": ["By their coarse meshes of k-points, the list's energies can be several meV off.", "Spins are opposed in all of the Fe–Fe pairs at 4.74 Å and in all at 5.36 Å. The spins form alternating (001) layers, 3.3 to 4.2 Å apart.", "This is the lowest state found from nine collinear starts. The list's distances and energies, per Fe, are from rougher runs with fewer k-points, on the structure relaxed from parallel spins. With the full k-points, and relaxed only where that promised a gain, this state lies 15.8 meV per Fe below parallel spins. Relaxing this order promised next to no gain, so its structure is the one to which the parallel start relaxed. The list leaves out further states, from −8.2 up."]}}